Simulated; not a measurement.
{"material": "amorphous SiO₂/largely crystalline HfO₂ with an oxide layer of 50% Ca and 50% Ta", "family": "dipole layers between amorphous silica and largely crystalline hafnia", "design": {"dopant": "Ta", "codopant": "Ca", "share": 50}, "added_cations_1e14_per_cm2": {"Ca": 3.63, "Ta": 3.63}, "method": "Learned potentials made this structure. NEP89 quenched the two films, and PET-MAD relaxed them, and then, with every mass set to 25 u, melted the middle of the stack at 5000 K, held it at 3200 K for 4.5 ps, cooled it to 1400 K in 9 ps and then to 100 K, and relaxed it. r²SCAN at 500 eV (PAW, Γ point, dipole correction) then relaxed it for up to 12 steps, towards 0.12 eV/Å. Atoms tagged 0 stayed where the potentials put them, and those tagged 2 moved as one body. The undoped stacks' and crystalline oxides' values were calculated beforehand in the DFT code, with the same PAW files. A threshold shift is the vacuum step of a blank, which is the same stack with a layer of HfO₂, less this stack's.", "check_against_measurements": "This method missed its check: for six elements, differences between mean shifts were 0.32 V off, where 0.25 was allowed and predicting no change gives 0.44. That supports a large change's direction, and not its size. The other quantities are unchecked. No measured shift was compared for Ca.", "limits": "There is no silicon channel, gate metal or fixed charge, and the layer was put at the interface by hand. The potentials have no explicit long-range electrostatics. PET-MAD's energies favour large dipoles more than r²SCAN's do, so it probably exaggerates differences between layers. The slab's free faces can set its gap. The melt's height is fixed by an assumed volume for each oxide, which the added thickness mostly repeats.", "note": "This is one small glass. Its step scatters from glass to glass by 0.6 to 1.2 V, depending on the layer, so only the mean of many is a prediction. A state's shares are as the DFT code divides it among the atoms, and another division would give other shares.", "zero_of_the_shifts": "The blank only adds HfO₂ to HfO₂, which should shift nothing, yet its vacuum step lies 0.26 ± 0.05 V from that of the stack with no layer, for an unknown cause. So the zero of these shifts is unsure by about that much, and those from the blank were mostly more negative than the measured ones.", "threshold_shift_of_all_cells_V": {"mean": -0.554, "standard_error": 0.076, "cells": 128, "mean_from_the_stack_with_no_layer": -0.289}, "r2SCAN": {"vacuum_step_hafnia_less_silica_eV": 0.491, "slab_gap_eV": 3.334, "highest_filled_state_shares": {"Si": 0.0, "O": 0.95, "Hf": 0.04, "Ca": 0.01, "Ta": 0.0}, "lowest_empty_state_shares": {"Si": 0.02, "O": 0.36, "Hf": 0.02, "Ca": 0.0, "Ta": 0.6}, "threshold_shift_V": -1.738, "largest_force_left_eV_per_angstrom": 0.065, "dopants": {"Ca": {"effective_coordination_number": 4.42, "oxygen_bond_angstrom": 2.317, "share_of_its_oxygens_on_Si": 0.22, "share_of_its_oxygens_on_Hf": 0.72}, "Ta": {"effective_coordination_number": 4.52, "oxygen_bond_angstrom": 1.906, "share_of_its_oxygens_on_Si": 0.18, "share_of_its_oxygens_on_Hf": 0.65}}, "Si_O_Si_bridges": 44, "oxygens_on_one_Si": 8, "O_O_bonds": 0}, "structure_from_the_learned_potentials": {"cell_angstrom": [10.5, 10.5, 29.0], "elements": "Si O O O O O O Si O Si O O Si O Si Si O O O O O O O Si O Si Si Si O Si O O Si O Si O O O Si Si O O O O O O Si Si O O O O O O Si Si O O O O O Si Si O O O O Si O Si O Si Hf O O Hf O O Hf Hf Hf O O Hf O O Hf O O O O O O Hf Hf O O Hf O O O O O O O O Hf O O Hf O O Hf Hf O O Hf O O O O O O Hf O Hf O O O Hf O O O Hf Hf Hf Hf O O O O O Hf Hf Ca O O Ca O O O Ta Ca O Ta O Ta Ca O O O O O O O Ta", "tags": "1110101010101110100110010101011000111110100101100001110011010011010000012111122211122211212122121112111211122212212212112221211112122121212122221111111111111111111111", "positions_angstrom": [[6.865, 4.055, 11.616], [3.717, 7.776, 14.163], [2.82, 4.11, 10.945], [4.388, 4.452, 6.044], [1.623, 5.371, 13.838], [7.135, 4.186, 5.977], [2.008, 1.718, 11.818], [8.097, 5.47, 6.353], [6.908, 2.493, 12.134], [2.338, 1.19, 5.788], [6.289, 1.082, 9.839], [5.652, 2.505, 7.422], [5.564, 6.268, 8.944], [6.924, 6.495, 9.776], [0.568, 5.4, 12.568], [0.326, 8.301, 8.414], [5.365, 8.472, 12.106], [5.387, 7.601, 8.022], [7.51, 8.94, 6.955], [3.452, 2.791, 13.674], [2.866, 8.482, 11.67], [2.685, 3.723, 7.756], [7.8, 0.941, 7.546], [1.564, 3.088, 11.056], [9.202, 10.196, 5.4], [6.187, 1.188, 11.505], [0.176, 9.542, 5.731], [4.052, 5.098, 11.032], [9.549, 5.746, 5.652], [3.254, 1.382, 12.82], [9.359, 6.286, 10.352], [5.148, 8.707, 5.76], [6.307, 1.23, 8.193], [0.181, 9.492, 7.345], [1.454, 7.895, 11.09], [5.362, 4.18, 11.023], [9.444, 8.508, 9.231], [0.015, 8.46, 11.568], [8.206, 5.488, 9.525], [5.132, 10.328, 6.016], [7.285, 8.191, 13.96], [1.743, 5.409, 5.816], [5.978, 4.854, 8.258], [4.18, 6.127, 9.756], [0.517, 6.892, 7.623], [3.439, 1.684, 9.348], [4.032, 7.71, 12.568], [0.481, 6.482, 6.049], [0.49, 7.967, 5.264], [2.345, 2.781, 5.331], [3.814, 0.568, 5.471], [6.615, 6.454, 15.76], [1.582, 8.378, 9.495], [0.455, 3.91, 11.912], [2.765, 4.144, 6.186], [6.256, 7.944, 6.691], [7.903, 4.123, 10.346], [7.903, 8.322, 11.43], [8.501, 5.274, 7.928], [4.583, 1.092, 11.817], [6.557, 0.323, 5.354], [7.849, 10.387, 6.284], [6.902, 8.874, 12.558], [1.377, 6.333, 11.451], [1.267, 0.123, 5.159], [1.053, 2.715, 9.553], [5.297, 0.058, 7.642], [2.272, 2.344, 8.502], [1.971, 1.234, 7.372], [5.749, 4.013, 6.868], [7.004, 6.656, 6.073], [9.24, 7.881, 10.716], [10.062, 2.232, 23.406], [7.412, 3.911, 20.257], [0.559, 1.601, 17.954], [8.039, 5.72, 19.576], [7.272, 0.44, 20.294], [3.665, 3.98, 23.832], [2.222, 7.479, 22.311], [4.813, 5.729, 23.399], [6.692, 4.697, 16.848], [1.803, 7.317, 16.691], [0.099, 8.974, 17.814], [10.061, 5.731, 23.414], [6.062, 5.73, 21.814], [6.104, 0.479, 23.78], [6.593, 2.169, 19.369], [2.557, 4.138, 20.266], [8.913, 7.482, 23.841], [9.204, 6.964, 15.865], [8.916, 0.488, 23.841], [8.667, 1.879, 18.782], [8.914, 3.98, 23.836], [4.811, 9.226, 23.404], [6.358, 9.28, 19.611], [0.812, 9.224, 21.829], [3.05, 0.179, 13.787], [4.37, 4.943, 19.846], [4.682, 3.084, 19.24], [0.856, 3.982, 23.779], [1.942, 7.765, 19.878], [3.41, 2.054, 16.681], [8.525, 4.857, 17.797], [3.34, 9.228, 22.017], [3.455, 5.955, 18.494], [9.367, 9.743, 15.721], [0.125, 8.533, 19.829], [8.592, 2.232, 22.017], [0.856, 0.481, 23.779], [7.478, 7.481, 22.307], [8.097, 4.243, 15.337], [3.664, 7.479, 23.831], [10.063, 9.23, 23.416], [0.083, 1.781, 19.912], [8.591, 9.233, 22.03], [3.336, 5.73, 22.015], [6.684, 8.626, 16.07], [0.819, 2.23, 21.823], [6.656, 2.74, 17.44], [2.039, 0.845, 20.147], [0.81, 5.734, 21.827], [3.343, 2.228, 22.022], [6.105, 3.986, 23.779], [3.338, 1.229, 18.668], [3.665, 0.477, 23.835], [3.404, 8.025, 18.283], [6.132, 10.362, 15.362], [7.408, 7.58, 20.196], [9.179, 1.827, 16.279], [7.479, 0.482, 22.312], [9.842, 10.394, 19.717], [8.59, 5.732, 22.026], [6.104, 7.476, 23.775], [8.057, 5.931, 14.328], [7.476, 3.982, 22.307], [9.336, 0.237, 17.622], [4.811, 2.229, 23.411], [3.323, 5.196, 15.803], [6.065, 2.236, 21.829], [4.859, 8.342, 16.807], [0.855, 7.482, 23.789], [6.065, 9.225, 21.822], [2.227, 3.979, 22.306], [2.228, 0.478, 22.308], [7.215, 1.918, 15.24], [6.175, 5.565, 18.637], [9.703, 5.961, 13.137], [3.917, 10.206, 15.721], [10.289, 3.702, 19.341], [2.919, 9.99, 17.801], [6.924, 10.49, 12.31], [9.78, 3.311, 17.423], [1.209, 5.427, 19.002], [0.992, 7.932, 14.417], [3.693, 3.403, 15.432], [9.812, 6.777, 19.499], [2.374, 6.683, 14.985], [3.787, 10.22, 9.875], [0.693, 4.232, 16.81], [7.532, 9.412, 17.814], [7.074, 5.118, 12.767], [5.478, 3.602, 15.371], [4.047, 6.116, 12.3], [4.699, 8.238, 19.666], [5.157, 0.527, 19.001], [10.441, 8.26, 15.991]]}, "structure_after_r2SCAN": {"cell_angstrom": [10.5, 10.5, 29.0], "elements": "Si O O O O O O Si O Si O O Si O Si Si O O O O O O O Si O Si Si Si O Si O O Si O Si O O O Si Si O O O O O O Si Si O O O O O O Si Si O O O O O Si Si O O O O Si O Si O Si Hf O O Hf O O Hf Hf Hf O O Hf O O Hf O O O O O O Hf Hf O O Hf O O O O O O O O Hf O O Hf O O Hf Hf O O Hf O O O O O O Hf O Hf O O O Hf O O O Hf Hf Hf Hf O O O O O Hf Hf Ca O O Ca O O O Ta Ca O Ta O Ta Ca O O O O O O O Ta", "tags": "1110101010101110100110010101011000111110100101100001110011010011010000012111122211122211212122121112111211122212212212112221211112122121212122221111111111111111111111", "positions_angstrom": [[6.926, 4.058, 11.604], [3.903, 7.819, 14.133], [2.89, 4.082, 10.935], [4.388, 4.452, 6.044], [1.759, 5.364, 13.818], [7.135, 4.186, 5.977], [2.095, 1.695, 11.817], [8.097, 5.47, 6.353], [6.976, 2.497, 12.119], [2.338, 1.19, 5.788], [6.325, 1.088, 9.827], [5.652, 2.505, 7.422], [5.581, 6.27, 8.947], [6.949, 6.497, 9.763], [0.699, 5.401, 12.569], [0.326, 8.301, 8.414], [5.452, 8.477, 12.024], [5.387, 7.601, 8.022], [7.51, 8.94, 6.955], [3.578, 2.79, 13.646], [2.948, 8.467, 11.62], [2.685, 3.723, 7.756], [7.8, 0.941, 7.546], [1.632, 3.069, 11.075], [9.202, 10.196, 5.4], [6.255, 1.194, 11.497], [0.176, 9.542, 5.731], [4.102, 5.092, 11.037], [9.549, 5.746, 5.652], [3.342, 1.383, 12.831], [9.412, 6.28, 10.315], [5.148, 8.707, 5.76], [6.307, 1.23, 8.193], [0.181, 9.492, 7.345], [1.53, 7.87, 11.058], [5.422, 4.189, 11.019], [9.464, 8.516, 9.238], [0.099, 8.436, 11.551], [8.234, 5.494, 9.524], [5.132, 10.328, 6.016], [7.383, 8.188, 13.905], [1.743, 5.409, 5.816], [5.978, 4.854, 8.258], [4.202, 6.122, 9.759], [0.517, 6.892, 7.623], [3.468, 1.683, 9.307], [4.129, 7.726, 12.535], [0.481, 6.482, 6.049], [0.49, 7.967, 5.264], [2.345, 2.781, 5.331], [3.814, 0.568, 5.471], [6.853, 6.432, 15.755], [1.61, 8.369, 9.464], [0.545, 3.898, 11.942], [2.765, 4.144, 6.186], [6.256, 7.944, 6.691], [7.941, 4.115, 10.315], [7.97, 8.316, 11.392], [8.501, 5.274, 7.928], [4.655, 1.102, 11.796], [6.557, 0.323, 5.354], [7.849, 10.387, 6.284], [6.979, 8.874, 12.519], [1.474, 6.307, 11.398], [1.267, 0.123, 5.159], [1.084, 2.697, 9.579], [5.297, 0.058, 7.642], [2.272, 2.344, 8.502], [1.971, 1.234, 7.372], [5.749, 4.013, 6.868], [7.004, 6.656, 6.073], [9.313, 7.863, 10.721], [10.382, 2.174, 23.325], [7.746, 3.853, 20.176], [0.821, 1.546, 17.878], [8.359, 5.663, 19.498], [7.595, 0.38, 20.215], [3.985, 3.923, 23.751], [2.542, 7.422, 22.23], [5.133, 5.672, 23.317], [6.937, 4.637, 16.81], [2.017, 7.272, 16.644], [0.324, 8.932, 17.746], [10.381, 5.674, 23.333], [6.382, 5.672, 21.732], [6.424, 0.421, 23.699], [6.909, 2.116, 19.317], [2.87, 4.08, 20.177], [9.233, 7.425, 23.76], [9.432, 6.918, 15.764], [9.236, 0.43, 23.759], [8.953, 1.847, 18.71], [9.234, 3.922, 23.755], [5.131, 9.169, 23.323], [6.653, 9.233, 19.564], [1.132, 9.167, 21.748], [3.174, 0.151, 13.76], [4.68, 4.919, 19.796], [5.006, 3.053, 19.193], [1.176, 3.925, 23.698], [2.21, 7.74, 19.78], [3.635, 2.054, 16.666], [8.808, 4.792, 17.688], [3.66, 9.17, 21.936], [3.759, 5.927, 18.442], [9.559, 9.7, 15.651], [0.391, 8.488, 19.769], [8.912, 2.175, 21.936], [1.176, 0.424, 23.698], [7.798, 7.424, 22.226], [8.267, 4.209, 15.214], [3.984, 7.422, 23.75], [10.383, 9.173, 23.335], [0.38, 1.747, 19.846], [8.911, 9.176, 21.948], [3.656, 5.672, 21.934], [6.897, 8.624, 16.018], [1.139, 2.173, 21.742], [6.926, 2.689, 17.365], [2.337, 0.815, 20.07], [1.13, 5.677, 21.746], [3.663, 2.171, 21.941], [6.425, 3.929, 23.698], [3.66, 1.217, 18.636], [3.985, 0.42, 23.754], [3.692, 7.998, 18.243], [6.331, 10.349, 15.307], [7.731, 7.532, 20.106], [9.432, 1.796, 16.215], [7.799, 0.425, 22.231], [10.143, 10.364, 19.651], [8.91, 5.675, 21.945], [6.424, 7.418, 23.694], [8.208, 5.913, 14.283], [7.796, 3.925, 22.226], [9.59, 0.205, 17.568], [5.131, 2.172, 23.33], [3.603, 5.236, 15.729], [6.385, 2.178, 21.747], [5.088, 8.316, 16.725], [1.175, 7.424, 23.708], [6.385, 9.168, 21.741], [2.547, 3.922, 22.225], [2.548, 0.421, 22.227], [7.435, 1.885, 15.214], [6.474, 5.508, 18.593], [9.828, 6.016, 13.054], [4.111, 10.182, 15.68], [10.597, 3.667, 19.247], [3.216, 9.971, 17.775], [7.005, 10.488, 12.266], [10.092, 3.256, 17.342], [1.528, 5.396, 18.934], [1.217, 7.95, 14.359], [3.856, 3.403, 15.412], [10.124, 6.712, 19.4], [2.582, 6.668, 14.948], [3.817, 10.248, 9.955], [1.025, 4.124, 16.676], [7.778, 9.386, 17.744], [7.173, 5.144, 12.719], [5.642, 3.554, 15.337], [4.121, 6.123, 12.292], [4.995, 8.181, 19.605], [5.465, 0.487, 18.966], [10.648, 8.23, 15.923]]}, "run_times": ["melt and quench of 2 cells with the learned potential PET-MAD, 64 runs (166 atoms): 2,098 to 5,606 s each on 4 vCPUs (AMD EPYC, Intel Xeon).", "r²SCAN relaxation, 128 runs (166 atoms): 123 to 838 s each on 16 vCPUs (AMD EPYC, Intel Xeon).", "HSE06 single point, 4 runs (166 atoms): 647 to 908 s each on 16 vCPUs (AMD EPYC, Intel Xeon)."]}